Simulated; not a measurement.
{"formula": "Ca4Sb2Te", "space_group": "I-42d", "property": "effective masses", "method": {"name": "r²SCAN+rVV10 without spin–orbit coupling or phonons, as the bare bands' conductivity masses, averaged over each edge's carriers at 300 K", "program": "The DFT code and BoltzTraP2 26.3.1", "known_error": "In our tests against HSE06 with spin–orbit coupling, r²SCAN's mean masses were 8% off for the electrons of 12 semiconductors and 13% off for the holes of nine, which were mostly too light."}, "notes": ["A carrier's mass is the harmonic mean over directions.", "The distance to the next band is the least at one k-point, among the states within 0.1 eV of the edge.", "Spin–orbit coupling on its heavy atoms can change the masses markedly.", "Spin–orbit coupling splits a degenerate valence top, and can make the holes' density-of-states mass lighter.", "Coordinates of k are in the reciprocal axes of the conventional cell.", "The remaining notes are on the crystal's structure and ground state.", "The gap in r²SCAN+rVV10 is typically 20 to 30% too narrow, by our tests.", "With spin–orbit coupling a gap in r²SCAN+rVV10 is usually too narrow, so it needn't be nearer the real one than the gap without."], "structure": {"cell": {"a": 9.439, "c": 9.434}, "sites": [["Ca", "16e", 0.0753, 0.1745, 0.3075], ["Sb", "8d", 0.3686, 0.25, 0.125], ["Te", "4a", 0, 0, 0]], "relaxed_in": "r²SCAN+rVV10", "starting_structure": "a calculated one from the Alexandria database"}, "values": {"electron_mass_mₑ": 1.4, "electron_masses_by_direction_mₑ": {"in the ab plane": 1.4, "along c": 1.4}, "electron_density_of_states_mass_mₑ": 5.0, "effective_density_of_conduction_states_at_300_K_per_cm3": 2.8e+20, "conduction_bottom_at": "near k = (0.73, 0.27, 0.2)", "distance_to_the_next_conduction_band_eV": 0.0, "hole_mass_mₑ": 0.46, "hole_masses_by_direction_mₑ": {"in the ab plane": 0.41, "along c": 0.6}, "hole_density_of_states_mass_mₑ": 0.71, "effective_density_of_valence_states_at_300_K_per_cm3": 1.5e+19, "valence_top_at": "Γ", "distance_to_the_next_valence_band_eV": 0.0}, "ground_state": {"method": "r²SCAN+rVV10", "program": "dft", "energy_above_hull_meV_per_atom": 0, "magnetic_order": "none"}, "notes_on_the_results": {"notes": ["Two bands meet at the valence top."]}, "run_times": {"this_property": ["r²SCAN+rVV10 single point with band energies, 2 runs (14 atoms, 3×3×3 k-mesh): 15 s (bands at 1 k-point) and 29 s (bands at 18 k-points) on 4 vCPUs (AMD EPYC).", "r²SCAN+rVV10 single point with band energies, 5 runs (14 atoms, 3×3×3 k-mesh): from 24 s (bands at 124 k-points) to 61 s (bands at 320 k-points) on 16 vCPUs (AMD EPYC), summing to 3.5 min.", "BoltzTraP2, band interpolation and Boltzmann transport (14 atoms, 9 bands, 533 irreducible k-points): 12 s on 4 vCPUs (AMD EPYC).", "Together these used 59 vCPU-minutes."]}}